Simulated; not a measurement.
{"formula": "CdAl2Se4", "space_group": "I-4", "property": "phonon spectrum", "method": {"name": "harmonic phonons by finite displacements in r²SCAN+rVV10", "program": "The DFT code for the forces and phonopy 4.13 for the interpolation, with our own scripts for the force constants and sums", "known_error": "In our tests of r²SCAN on insulators without moments, the highest optical frequency at Γ, without any longitudinal shift, was typically 1.3% from the measured one (91 crystals) and the entropy at 298 K 1.2% (62), with nine in ten within about 6 and 4%, but one soft polar mode was 30% too low."}, "notes": ["The force constants are from frozen waves at 4 distinct wavevectors, on a superlattice that is at least 11 Å across.", "The LO–TO splitting is from Born charges and ε∞ found by perturbation theory with r²SCAN.", "The optical frequencies at Γ are without the shift of the longitudinal modes.", "The sums over the modes are given whether or not the crystal survives to each temperature, and leave out anharmonicity and thermal expansion.", "An instability between the calculated wavevectors could be missed, as could a weak one to a uniform strain.", "The Debye temperature is that of a Debye spectrum with the same mean frequency, and can lie far from the usual one, which rests on the sound waves.", "The dispersion's lines are in the reciprocal axes of the conventional cell, and run from Γ up to the wave that doubles the primitive cell. A point with * is interpolated, which is least sure for the lowest branches, and can make a real mode imaginary. At ζ = 0 the longitudinal modes have their shift for that direction.", "Wavevectors q are in the reciprocal axes of the conventional cell.", "The remaining notes are on the crystal's structure and ground state.", "The gap in r²SCAN+rVV10 is typically 20 to 30% too narrow, by our tests."], "caution": "The crystal's structure or ground state is in some doubt; see the notes after the results.", "values": {"has_imaginary_modes": false, "highest_frequency_cm-1": 400, "optical_frequencies_at_gamma_cm-1": [67, 67, 80, 123, 123, 131, 136, 177, 177, 183, 196, 213, 313, 337, 337, 373, 373, 379], "highest_longitudinal_frequency_at_gamma_cm-1": 400, "frequencies_at_zone_boundary_cm-1": {"q = (1/2, 0, 1/2)": [42, 58, 62, 68, 80, 92, 103, 115, 131, 149, 157, 172, 191, 199, 208, 316, 337, 357, 370, 380, 398], "q = (1/2, 1/2, 0)": [45, 49, 54, 64, 78, 80, 93, 110, 136, 162, 168, 176, 184, 199, 208, 313, 354, 358, 363, 380, 398], "q = (0, 0, 1)": [50, 50, 59, 81, 81, 96, 101, 101, 111, 145, 177, 177, 177, 198, 206, 333, 333, 346, 391, 395, 395]}, "dispersion_cm-1": {"(ζ, 0, 0)": {"ζ = 0": [0, 0, 0, 67, 70, 80, 123, 123, 131, 136, 177, 183, 185, 196, 213, 313, 337, 350, 373, 379, 400], "ζ = 1/4*": [31, 37, 49, 62, 75, 82, 113, 118, 132, 138, 172, 175, 194, 196, 212, 312, 338, 352, 373, 376, 399], "ζ = 1/2*": [44, 59, 61, 67, 80, 90, 102, 113, 130, 146, 163, 170, 190, 199, 209, 316, 337, 358, 369, 379, 398], "ζ = 3/4*": [51, 58, 62, 72, 78, 96, 99, 107, 122, 151, 168, 174, 181, 199, 207, 327, 335, 350, 380, 389, 397], "ζ = 1": [50, 50, 59, 81, 81, 96, 101, 101, 111, 145, 177, 177, 177, 198, 206, 333, 333, 346, 391, 395, 395]}, "(ζ, ζ, 0)": {"ζ = 0": [0, 0, 0, 67, 70, 80, 123, 123, 131, 136, 177, 183, 185, 196, 213, 313, 337, 350, 373, 379, 400], "ζ = 1/8*": [22, 28, 37, 67, 69, 81, 117, 120, 133, 137, 175, 177, 189, 199, 213, 312, 339, 351, 374, 377, 398], "ζ = 1/4*": [39, 50, 59, 66, 71, 81, 104, 113, 135, 141, 170, 175, 191, 199, 211, 312, 342, 354, 372, 380, 393], "ζ = 3/8*": [46, 53, 57, 65, 75, 86, 92, 110, 136, 152, 169, 175, 190, 198, 209, 313, 347, 359, 366, 381, 395], "ζ = 1/2": [45, 49, 54, 64, 78, 80, 93, 110, 136, 162, 168, 176, 184, 199, 208, 313, 354, 358, 363, 380, 398]}, "(0, 0, ζ)": {"ζ = 0": [0, 0, 0, 67, 67, 81, 123, 123, 134, 136, 177, 177, 183, 203, 213, 337, 337, 345, 373, 373, 394], "ζ = 1/4*": [20, 20, 29, 68, 68, 80, 120, 120, 127, 140, 177, 177, 185, 198, 214, 336, 336, 345, 376, 376, 393], "ζ = 1/2*": [37, 37, 52, 70, 70, 81, 114, 114, 120, 144, 177, 177, 188, 190, 214, 334, 334, 345, 385, 385, 392], "ζ = 3/4*": [47, 47, 59, 76, 76, 90, 105, 105, 114, 145, 177, 177, 181, 194, 210, 333, 333, 345, 392, 392, 392], "ζ = 1": [50, 50, 59, 81, 81, 96, 101, 101, 111, 145, 177, 177, 177, 198, 206, 333, 333, 346, 391, 395, 395]}}, "density_of_states": {"bin_width_cm-1": 25, "percent_of_modes": [0, 6, 14, 10, 8, 7, 10, 11, 5, 0, 0, 0, 4, 6, 8, 11, 0]}, "mean_frequency_cm-1": 189, "mean_frequency_by_element_cm-1": {"Cd": 100, "Al": 314, "Se": 149}, "debye_temperature_of_the_mean_frequency_K": 363, "widest_gap_cm-1": 98, "branch_groups": [{"branches": 15, "range_cm-1": [0, 214], "kinetic_energy_percent": {"Se": 73, "Cd": 20}}, {"branches": 6, "range_cm-1": [312, 400], "kinetic_energy_percent": {"Al": 82, "Se": 18}}], "zero_point_energy_meV_per_atom": 35.2, "vibrational_free_energy_meV_per_atom": {"50 K": 34, "100 K": 30, "200 K": 10, "298 K": -21, "600 K": -156, "1000 K": -393}, "vibrational_entropy_J_per_K_mol_atoms": {"50 K": 4.9, "100 K": 12.8, "200 K": 25.2, "298 K": 34.0, "600 K": 50.6, "1000 K": 63.1}, "isochoric_heat_capacity_J_per_K_mol_atoms": {"50 K": 8.1, "100 K": 14.8, "200 K": 20.7, "298 K": 22.8, "600 K": 24.4, "1000 K": 24.7}, "isochoric_specific_heat_at_298_K_J_per_g_K": 0.331, "mean_on_site_force_constant_N_per_m": {"Cd": 91, "Al": 175, "Se": 135}, "rms_displacement_along_one_axis_at_298_K_Å": {"Cd": 0.124, "Al": 0.104, "Se": 0.106}, "rms_displacement_along_one_axis_at_0_K_Å": {"Cd": 0.045, "Al": 0.053, "Se": 0.044}, "rms_displacement_by_axis_at_298_K_Å": {"Cd": {"c": 0.135, "perpendicular to c": 0.119}, "Al": {"c": 0.101, "perpendicular to c": 0.105}, "Se": {"c": 0.107, "perpendicular to c": 0.106}}}, "structure": {"cell": {"a": 5.774, "c": 10.72}, "sites": [["Cd", "2a", 0, 0, 0], ["Al", "2b", 0, 0, 0.5], ["Al", "2c", 0, 0.5, 0.25], ["Se", "8g", 0.2343, 0.228, 0.3623]], "relaxed_in": "r²SCAN+rVV10", "starting_structure": "a measured one from the Crystallography Open Database"}, "ground_state": {"method": "r²SCAN+rVV10", "program": "dft", "energy_above_hull_meV_per_atom": 0, "magnetic_order": "none"}, "notes_on_the_results": {"notes": ["The zone's boundary is listed only where a wave doubles the cell. The softest mode there has 50% of its kinetic energy on Se and 42% on Cd. Cd moves furthest.", "The remaining notes are on the crystal's structure and ground state.", "Learned potentials relaxed some other structures of this formula and put them higher, and DFT didn't calculate them, so one may still be lower."]}, "run_times": {"this_property": ["r²SCAN+rVV10 single point, 13 runs (7 atoms, 128 k-points): 17 to 26 s each on 4 vCPUs (AMD EPYC), summing to 5.3 min.", "r²SCAN+rVV10 single point, 38 runs (14 atoms, 64 k-points): 11 to 23 s each on 16 vCPUs (AMD EPYC), summing to 11 min.", "r²SCAN DFPT permittivity and Born charges with their ground state (7 atoms, 5×5×5 k-mesh, further k-points of its own for the field's response): 24 s on 16 vCPUs (AMD EPYC).", "phonopy, phonon spectrum and thermal properties from given force constants (7 atoms): 2 s on 4 vCPUs (Intel Xeon).", "phonopy, phonon density of states from given force constants (7 atoms): 1 s on 4 vCPUs (Intel Xeon).", "phonopy, phonon dispersion from given force constants (7 atoms): 1 s on 4 vCPUs (Intel Xeon).", "Together these used 3.3 vCPU-hours."]}}